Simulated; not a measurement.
{"formula": "ZnSc2S4", "space_group": "Fd-3m", "property": "the gap in a hybrid whose exact exchange follows the crystal's screening at every distance", "method": {"name": "a range-separated dielectric-dependent hybrid, starting from the crystal as relaxed in r²SCAN", "program": "dft", "run_in": "DD-RSH-CAM with spin–orbit coupling", "in_general": "DD-RSH-CAM (Chen et al., 2018, Phys. Rev. Materials 2, 073803) has full exact exchange at short range, and at long range a share 1/ε∞, by r²SCAN. Elements beyond Ni bring spin–orbit coupling, except beside some lanthanides. Zero-point motion is omitted. On 37 semiconductors without O or Cu, at measured cells, its mean error was 0.16 eV, and plain HSE06's 0.22. Many oxides' gaps are 0.5 to 1 eV too wide. The DFT code gives the permittivity, the screening and the levels. Our own scripts fit the range, and find the band edges, taking levels between the k-mesh's points from a like hybrid of shorter range."}, "notes": ["The DFT code calculated the crystal as relaxed in r²SCAN, with no atom moved, and made its orbitals self-consistent in the dielectric-dependent hybrid DD-RSH-CAM. Here its share of exact exchange falls from 100% at short range to 14.7% at long range, and the rest is PBE's. The share is half way down when two electrons are 0.37 Å apart.", "The share at long range is the inverse of the electronic permittivity, which by perturbation theory in r²SCAN is 6.79."], "values": {"band_gap_by_DD-RSH-CAM_in_eV": 2.0, "excess_of_the_least_direct_gap_over_the_band_gap_by_DD-RSH-CAM_in_eV": 0, "electronic_permittivity_by_r²SCAN": 6.79, "inverse_range_of_the_screening_in_Å⁻¹": 1.29}, "structure": {"origin_choice": 2, "cell": {"a": 10.491}, "sites": [["Zn", "8a", 0.125, 0.125, 0.125], ["Sc", "16d", 0.5, 0.5, 0.5], ["S", "32e", 0.2545, 0.2545, 0.2545]], "relaxed_in": "r²SCAN", "starting_structure": "a calculated one from the Materials Project"}, "notes_on_the_results": {"notes": ["The inverse range, μ = 1.29 Å⁻¹, is fitted to the screening, as calculated at 1242 wavevectors in the random-phase approximation on r²SCAN's bands.", "Band gap in DD-RSH-CAM, with spin–orbit coupling: 2.00 eV, direct, at Γ. Without the coupling the band gap is 2.03 eV."]}, "run_times": {"this_calculation": ["r²SCAN DFPT permittivity and Born charges with their ground state (14 atoms, 5×5×5 k-mesh, further k-points of its own for the field's response): 22 s on 16 vCPUs (AMD EPYC).", "RPA@r²SCAN dielectric matrix at one q-point with its ground state (14 atoms, 4 k-points, 1,204 empty bands, 150 eV screening cutoff): 31 s on 16 vCPUs (AMD EPYC).", "DD-RSH-CAM single point (14 atoms, 4×4×4 k-mesh): 58 s on 16 vCPUs (AMD EPYC).", "r²SCAN+SOC single point with band energies (14 atoms, 4×4×4 k-mesh, with a search for the band edges over many further k-points): 8 s on 16 vCPUs (AMD EPYC).", "DD-RSH-CAM+SOC single point (14 atoms, 4×4×4 k-mesh): 4.0 min on 16 vCPUs (AMD EPYC).", "Together these used 96 vCPU-minutes."]}}